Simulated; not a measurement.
{"formula": "SmNiGa4", "space_group": "Cmcm", "property": "plasma frequency and Fermi velocity", "method": {"name": "r²SCAN", "program": "Our DFT code and BoltzTraP2 26.3.1", "known_error": "In our tests on 28 metals, its plasma frequencies missed the measured ones by 13% in the median and were mostly too high, most of all in the magnets Fe and FeSn, at 1.7 and 2.6 times the measured."}, "notes": ["BoltzTraP2 interpolated the bands from 1224 irreducible k-points. The sums over the Fermi surface are at 300 K, without spin–orbit coupling. The plasma frequency is Drude's, unscreened. All electrons are taken to have one mean free path λ, which isn't calculated. Correlations that make electrons heavier are left out.", "The remaining notes are on the crystal's structure and ground state.", "Sm is calculated as trivalent, with its 4f electrons held in the core, so their moment and levels are left out. Its PAW file is pslibrary's, regenerated with an added f projector that was set by agreement with VASP."], "structure": {"cell": {"a": 4.1, "b": 15.404, "c": 6.535}, "sites": [["Sm", "4c", 0, 0.3843, 0.25], ["Ni", "4c", 0, 0.724, 0.25], ["Ga", "4a", 0, 0, 0], ["Ga", "4c", 0, 0.5742, 0.25], ["Ga", "8f", 0, 0.1883, 0.0529]], "relaxed_in": "r²SCAN", "starting_structure": "a calculated one from the Materials Project"}, "values": {"plasma_frequency_eV": 4.64, "rms_fermi_velocity_1e5_m_per_s": 6.69, "resistivity_times_mean_free_path_1e-16_ohm_m2": 16.6, "lowest_plasma_frequency_eV": 3.5, "highest_plasma_frequency_eV": 5.31, "resistivity_times_mean_free_path_along_best_axis_1e-16_ohm_m2": 13.3, "resistivity_times_mean_free_path_along_worst_axis_1e-16_ohm_m2": 26.6}, "ground_state": {"method": "r²SCAN", "program": "our DFT code", "energy_above_hull_meV_per_atom": 18, "magnetic_order_without_4f_moments": "none"}, "notes_on_the_results": {"notes": ["The plasma frequency is 5.31 eV along a, 4.93 along c and 3.50 along b, with a root mean square of 4.64. On their own k-mesh, these sums have 0.32 states per eV and atom at the Fermi level.", "The resistivity times λ is 13.3 × 10⁻¹⁶ Ω m² along a, 14.8 along c and 26.6 along b, with a harmonic mean of 16.6."]}, "run_times": {"this_property": ["Our DFT code, r²SCAN single point with band energies, 7 runs (12 atoms, 240 k-points): from 9 s (bands at 80 k-points) to 44 s (bands at 1,224 k-points) on 16 vCPUs (AMD EPYC), summing to 2.4 min.", "BoltzTraP2, band interpolation and Boltzmann transport, 4 runs (12 atoms, 6 bands): from 7 s (80 irreducible k-points) to 13 s (1,224 irreducible k-points) on 4 vCPUs (AMD EPYC), summing to 36 s.", "Together these used 40 vCPU-minutes."]}}